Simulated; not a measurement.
{"formula": "Y3NiZn", "space_group": "Fmmm", "property": "electric field gradients and quadrupole couplings", "method": {"name": "r²SCAN", "program": "dft", "known_error": "In our tests on 74 crystals, 83 quadrupole couplings of various elements lay typically 10% from the measured ones, and within 25% four times in five, though small ones can be far off."}, "caution": "Some of these results are doubtful; see the notes after them.", "structure": {"cell": {"a": 6.356, "b": 9.136, "c": 15.987}, "sites": [["Y", "8i", 0, 0, 0.2006], ["Y", "16m", 0, 0.1878, 0.3971], ["Ni", "8f", 0.25, 0.25, 0.25], ["Zn", "8g", 0.19, 0, 0]], "relaxed_in": "r²SCAN", "starting_structure": "a calculated one from the Alexandria database"}, "values": {"sites": null}, "ground_state": {"method": "r²SCAN", "program": "dft", "energy_above_hull_meV_per_atom": 67, "magnetic_order": "none"}, "notes_on_the_results": {"notes": ["The gradients are for atoms at rest. Vzz is the tensor's principal value of largest size, in 10²¹ V/m², and η its asymmetry. C_Q is the size of eQVzz/h, for ⁶⁷Zn, which has spin 5/2 and Q = +122 mb (Stone, IAEA, INDC(NDS)-0833, 2021). A site's number counts its element's sites in the structure's order. None is given as a value, since a gradient at Zn didn't settle.", "The gradient at Zn didn't settle, since its Vzz of about −0.07 changes by 0.05 on a coarser mesh of k-points.", "Vzz at other sites: Y1 −4.60, Y2 +5.85, Ni −1.35.", "At another element's site that isn't called unsure, a coarser mesh of k-points may change the gradient by up to a quarter, or by 0.04 × 10²¹ V/m² where it is small.", "The remaining notes are on the crystal's structure and ground state.", "The crystal's relaxation moved far from the starting structure.", "The crystal's relaxation began in space group C2/m with 10 atoms in the primitive cell, and ended within 0.03 Å of the higher symmetry of space group Fmmm."]}, "run_times": {"this_property": ["r²SCAN single point with electric field gradients, 2 runs (10 atoms): 15 s (800 k-points) and 32 s (2,025 k-points) on 16 vCPUs (AMD EPYC)."]}}